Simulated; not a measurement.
{"formula": "K2LaPuO6", "space_group": "Fm-3m", "property": "effective masses", "method": {"name": "r²SCAN without spin–orbit coupling or phonons, as the bare bands' conductivity masses, averaged over each edge's carriers at 300 K", "program": "The DFT code and BoltzTraP2 26.3.1", "known_error": "We have no test on magnets or on bands as narrow as its electrons', whose masses depend strongly on the functional, and whose real carriers often hop as small polarons."}, "notes": ["The distance to the next band is the least at one k-point, among the states within 0.1 eV of the edge.", "The masses are averaged over magnetic domains.", "The moments are held in their order, which a real crystal may have lost at 300 K. Another order, even of nearly the same energy, can halve or double a heavy mass.", "In reality an actinide's 5f bands are much changed by spin–orbit coupling and by correlation, which are left out, so the figures for any edge that is made of them are only a rough guide.", "The remaining notes are on the crystal's structure and ground state.", "A partly filled 5f shell has several states in r²SCAN, and a calculation can end in one that is up to 0.1 eV per atom above the lowest, with another gap and another ranking of the magnetic orders.", "r²SCAN puts the filled 5f levels of plutonium too high and the empty ones too low, so the real gap may be much wider than r²SCAN's, as it was by 1.5 to 2 eV in our tests of three dioxides.", "With spin–orbit coupling a gap in r²SCAN is usually too narrow, so it needn't be nearer the real one than the gap without.", "r²SCAN can choose the wrong magnetic order, or give one to a crystal that really has none."], "caution": "The crystal's structure or ground state is in some doubt; see the notes after the results.", "structure": {"cell": {"a": 8.748}, "sites": [["K", "8c", 0.25, 0.25, 0.25], ["La", "4a", 0, 0, 0], ["Pu", "4b", 0.5, 0.5, 0.5], ["O", "24e", 0.2713, 0, 0]], "relaxed_in": "r²SCAN", "starting_structure": "a calculated one from the Alexandria database"}, "values": {"electron_mass_mₑ": 17, "electron_density_of_states_mass_mₑ": 24, "effective_density_of_conduction_states_at_300_K_per_cm3": 2.9e+21, "distance_to_the_next_conduction_band_of_its_spin_eV": 0.0, "hole_mass_mₑ": 2.2, "hole_density_of_states_mass_mₑ": 6.2, "effective_density_of_valence_states_at_300_K_per_cm3": 3.9e+20, "distance_to_the_next_valence_band_of_its_spin_eV": 0.0}, "ground_state": {"method": "r²SCAN", "program": "dft", "energy_above_hull_meV_per_atom": 0, "magnetic_order": "antiferromagnetic"}, "notes_on_the_results": {"notes": ["Two bands of one spin meet at the conduction bottom, to within 5 meV.", "The magnetic cell is twice as large as the crystal's primitive cell. That folds the bands, so the next band can be the same one, brought from another wavevector.", "The remaining notes are on the crystal's structure and ground state.", "The ground state's moments on plutonium are the spins alone, without the orbital moments that spin–orbit coupling brings. The real moments on plutonium, and their order, may be quite different, or they may vanish."]}, "run_times": {"this_property": ["r²SCAN single point with band energies, 6 runs (20 atoms, 108 k-points, spin-polarised): from 21 s (bands at 28 k-points) to 2.6 min (bands at 320 k-points) on 16 vCPUs (Intel Xeon), summing to 8.0 min.", "BoltzTraP2, band interpolation and Boltzmann transport (20 atoms, 40 bands, 460 irreducible k-points): 32 s on 4 vCPUs (Intel Xeon).", "Together these used 2.2 vCPU-hours."]}}